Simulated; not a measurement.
{"formula": "Cr3N", "space_group": "C222_1", "property": "Bader charges", "method": {"name": "r²SCAN, with Bader's analysis of the density", "program": "our DFT code", "known_error": "In our tests on over 100 crystals, our DFT code's and VASP's mean charges of an element differed by 0.01 e in the median, and by about 0.3 e at most, in perchlorates, where our DFT code's match a calculation with all the electrons."}, "notes": ["A Bader charge is not an oxidation state: in a salt it's usually smaller, and in an alloy it also counts how the atoms share the space.", "Our own script averages the atoms' charges, and gives any maximum of the density on a bond between two like atoms of a non-metal or metalloid to those atoms.", "Electrons between the atoms, as in an electride, count as an atom's unless the density has a maximum there.", "The remaining notes are on the crystal's structure and ground state.", "r²SCAN can give a metal moments that are too large, or that the real one lacks, and can choose the wrong order.", "r²SCAN puts the magnetic metals Cr, Fe and Co too low in energy beside many of their compounds, so this crystal's energy above the hull may be too high."], "values": {"mean_charges_e": {"Cr": 0.56, "N": -1.69}, "mean_basin_volumes_Å3": {"Cr": 12.2, "N": 9.4}}, "structure": {"cell": {"a": 4.778, "b": 8.434, "c": 4.562}, "sites": [["Cr", "4a", 0.1896, 0, 0], ["Cr", "8c", 0.1814, 0.3314, 0.0192], ["N", "4b", 0, 0.1612, 0.25]], "relaxed_in": "r²SCAN", "starting_structure": "a calculated one, made by putting other elements into a structure from the Materials Project or the Crystallography Open Database and relaxing it with the learned potential PET-OMat"}, "ground_state": {"method": "r²SCAN", "program": "our DFT code", "energy_above_hull_meV_per_atom": 162, "magnetic_order": "antiferromagnetic"}, "notes_on_the_results": {"notes": ["The remaining notes are on the crystal's structure and ground state.", "The crystal's relaxation began in space group P6_322 with 8 atoms in the primitive cell, and didn't keep that symmetry."]}, "run_times": {"this_property": ["Our DFT code, r²SCAN single point with Bader charges (16 atoms, 486 k-points, spin-polarised): 47 s on 16 vCPUs (AMD EPYC)."]}}